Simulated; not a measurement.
{"formula": "TiCl4", "space_group": "P2_1/c", "property": "relaxed structure and ground state", "method": {"name": "r²SCAN+D4", "program": "dft", "in_general": "The crystal is relaxed with density functional theory in a plane-wave PAW code, using r²SCAN+D4, with spin. That is r²SCAN, a meta-GGA functional, with the D4 correction for dispersion forces. DFT starts from a learned potential's guess (PET-MAD or PET-OMat) where that lies near the starting structure, and from the starting structure too where the guess goes far. A few collinear magnetic orders are tried wherever a moment survives, and the relaxation keeps the starting symmetry unless such an order lowers it. All this is at 0 K, for perfectly ordered crystals, without zero-point energy, spin–orbit coupling or a Hubbard U. D4 adds an attraction between pairs of atoms, whose strength goes by their elements, their numbers of neighbours and their estimated charges, and a term for triples. For many elements the pairs' strength can change abruptly with the number of neighbours, which put steps of up to 40 meV per atom in the energies of their measured crystals as we scaled the cells. Such steps turned up with Be, Na, Mg, K, Ca, Cr, Mn, Fe, Co, Ni, Rb, Sr, Tc, Ru, Pd, In, Sn, Cs, Ba, Eu, Re, Os, Tl and Pb, though seldom with some of them. Smaller ones, of up to about 7 meV per atom, also turned up with some of the other elements, most often Mo and W."}, "values": {"volume_Å3_per_atom": 29.8, "density_g_per_cm3": 2.11, "formation_energy_eV_per_atom": -1.894, "band_gap_eV": 3.66, "least_direct_gap_eV": 3.69, "magnetic_order": "none"}, "structure": {"cell": {"a": 9.686, "b": 6.482, "c": 9.706, "beta": 102.05}, "sites": [["Ti", "4e", 0.2496, 0.0777, 0.3683], ["Cl", "4e", 0.0694, 0.0758, 0.1922], ["Cl", "4e", 0.1927, 0.5796, 0.0461], ["Cl", "4e", 0.3102, 0.1058, 0.9252], ["Cl", "4e", 0.4244, 0.5823, 0.806]], "relaxed_in": "r²SCAN+D4", "starting_structure": "a measured one from the Crystallography Open Database", "before_relaxation": {"space_group": "P2_1/c", "cell": {"a": 9.67, "b": 6.474, "c": 9.682, "beta": 102.17}, "sites": [["Ti", "4e", 0.2491, 0.0767, 0.3667], ["Cl", "4e", 0.0686, 0.0749, 0.1911], ["Cl", "4e", 0.1932, 0.5797, 0.0447], ["Cl", "4e", 0.3102, 0.1077, 0.9235], ["Cl", "4e", 0.4228, 0.5833, 0.8043]]}}, "measured": ["Measured at 150 K: a = 9.670 Å, b = 6.474 Å, c = 9.682 Å and β = 102.17° (Dawson et al., Acta Crystallographica E, 2002; COD 2201249). The relaxed volume is 0.6% larger. In the measured cell, the relaxed fractional coordinates put every atom within 0.03 Å of its measured place."], "notes_on_the_results": {"notes": ["Relaxed TiCl₄: space group P2_1/c, 20 atoms in the primitive cell, 29.80 Å³ per atom, 2.11 g/cm³", "Neighbours: Ti has 4 Cl (3 at 2.17 and 1 at 2.18 Å) [TiCl₄ tetrahedron]. Cl1 has 1 Ti at 2.17 Å. Cl2 has 1 Ti at 2.17 Å. Cl3 has 1 Ti at 2.17 Å. Cl4 has 1 Ti at 2.18 Å.", "The strongest bonds, judged by their lengths, form separate TiCl₄ groups, and the shortest contact between those is Cl–Cl at 3.72 Å.", "Formation energy: −1.894 eV per atom, from ω-Ti (space group P6/mmm; r²SCAN+D4 puts this form 18 meV per atom lower than hcp Ti) and Cl₂ molecules.", "Magnetism: no moments survive from a start with parallel spins.", "Band gap (r²SCAN+D4): 3.66 eV, indirect, from the zone-boundary point k = (0.5, 0, 0) to the zone-boundary point k = (0, 0.5, 0.5). The least direct gap is 3.69 eV, at a point near k = (0, 0.43, 0). Here k is in the reciprocal axes of the conventional cell."]}, "run_times": {"this_calculation": ["r²SCAN+D4 single point (20 atoms, 18 k-points, spin-polarised): 16 s on 4 vCPUs (AMD EPYC).", "r²SCAN+D4 relaxation, 2 runs (20 atoms): 6 s (72 k-points, 2 steps) and 9 s (18 k-points, 7 steps) on 16 vCPUs (AMD EPYC).", "r²SCAN+D4 single point with band energies, 2 runs (20 atoms, 18 k-points): 9 s (bands at 61 k-points) and 18 s (bands at 68 k-points) on 16 vCPUs.", "r²SCAN+D4 single point with band energies, 2 runs (20 atoms, 18 k-points): 8 s (bands at 5 k-points) and 10 s (bands at 10 k-points) on 4 vCPUs (AMD EPYC).", "Together these used 13 vCPU-minutes."]}}